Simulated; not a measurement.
{"formula": "Ba2ScGaS5", "space_group": "Cmc2_1", "property": "electronic permittivity and Born charges", "method": {"name": "HSE06 perturbation theory, with the ions held, on the structure from r²SCAN+rVV10", "program": "dft", "known_error": "In our tests of HSE06 on 19 crystals without moments, the electronic permittivity was typically 2% from the measured one, and at worst 35% too low."}, "notes": ["The indices and the reflectance, at normal incidence, hold well below the gap and above the vibrations, and the polarisability is by Clausius and Mossotti's relation. A single permittivity is a mean over directions, and the single index and the reflectance follow from the mean electronic permittivity. The principal indices are listed lowest first, and the birefringence is their spread.", "Tensors have x along a and y in the plane of a and b, and a Born tensor is that of the atom at its site's listed position, with a row for each direction of the field. An element's sites are numbered in the structure's order.", "The structure's stability wasn't tested in HSE06.", "The remaining notes are on the crystal's structure and ground state.", "The gap in r²SCAN+rVV10 is typically 20 to 30% too narrow, by our tests."], "caution": "Some of these results are doubtful; see the notes after them.", "values": {"electronic_permittivity": 5.13, "refractive_index": 2.26, "principal_refractive_indices": [2.226, 2.234, 2.33], "birefringence": 0.105, "reflectance_below_the_gap": 0.15, "electronic_polarisability_Å3_per_formula_unit": 30.9, "electronic_permittivity_tensor": [[5.43, 0, 0], [0, 4.99, 0], [0, 0, 4.95]], "born_charges_e": [{"site": "Ba1", "mean": 2.67, "tensor": [[2.45, 0, 0], [0, 2.59, 0.51], [0, 0.5, 2.98]]}, {"site": "Ba2", "mean": 2.8, "tensor": [[2.63, 0, 0], [0, 2.85, -0.34], [0, 0.06, 2.92]]}, {"site": "Sc", "mean": 3.37, "tensor": [[4.34, 0, 0], [0, 3.29, -0.23], [0, -0.25, 2.47]]}, {"site": "Ga", "mean": 2.51, "tensor": [[3.08, 0, 0], [0, 2.39, 0.39], [0, 0.4, 2.07]]}, {"site": "S1", "mean": -2.06, "tensor": [[-2.81, 0, 0], [0, -1.96, -0.06], [0, 0.03, -1.41]]}, {"site": "S2", "mean": -2.49, "tensor": [[-3.29, 0, 0], [0, -1.59, 0.09], [0, 0.05, -2.59]]}, {"site": "S3", "mean": -2.27, "tensor": [[-2.46, 0, 0], [0, -2.25, -0.01], [0, -0.15, -2.1]]}, {"site": "S4", "mean": -2.41, "tensor": [[-2.06, 0, 0], [0, -2.78, -0.06], [0, -0.08, -2.4]]}, {"site": "S5", "mean": -2.12, "tensor": [[-1.88, 0, 0], [0, -2.54, -0.19], [0, -0.11, -1.95]]}]}, "structure": {"cell": {"a": 3.939, "b": 17.882, "c": 12.702}, "sites": [["Ba", "4a", 0, 0.1199, 0], ["Ba", "4a", 0, 0.1321, 0.3676], ["Sc", "4a", 0, 0.2083, 0.662], ["Ga", "4a", 0, 0.4392, 0.2514], ["S", "4a", 0, 0.0513, 0.6503], ["S", "4a", 0, 0.2945, 0.0319], ["S", "4a", 0, 0.3141, 0.304], ["S", "4a", 0, 0.3449, 0.6809], ["S", "4a", 0, 0.5002, 0.4036]], "relaxed_in": "r²SCAN+rVV10", "starting_structure": "a calculated one from the Alexandria database"}, "ground_state": {"method": "r²SCAN+rVV10", "program": "dft", "energy_above_hull_meV_per_atom": 17, "magnetic_order": "none"}, "notes_on_the_results": {"notes": ["Those differ slightly, which adds to the error of any difference between the runs, and can by itself fail a check.", "The field's k-mesh was a little too coarse. So HSE06's response is corrected by two thirds of the change that r²SCAN shows from that mesh to a converged one, since HSE06's electronic permittivity changed by about that share in our tests. Uncorrected, the mean electronic permittivity is 5.02."]}, "run_times": {"this_property": ["HSE06 single point (18 atoms, 10 k-points): 19 s on 16 vCPUs (AMD EPYC).", "HSE06 DFPT permittivity and Born charges with their ground state (18 atoms, 10 k-points): 12 min on 32 vCPUs (AMD EPYC).", "r²SCAN DFPT permittivity and Born charges with their ground state (18 atoms, 10 k-points): 58 s on 16 vCPUs (AMD EPYC).", "r²SCAN DFPT permittivity and Born charges with their ground state (18 atoms, 40 k-points, further k-points of its own for the field's response): 28 s on 16 vCPUs (AMD EPYC).", "Together these used 6.8 vCPU-hours."]}}